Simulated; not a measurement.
{"formula": "Cs2PO4", "space_group": "P2_1/m", "property": "relaxed structure and formation energy", "method": {"name": "r²SCAN+rVV10", "program": "dft", "known_error": "On compounds with a large volume per atom in our tests, it missed measured formation enthalpies by 0.06 eV per atom and volumes by 1.7% on average. Its competing phases and elements may have used any of our builds. Put on one zero, their energies agreed within 0.13 meV per atom in nine of ten, but about one magnetic run in fifty ended in another state."}, "notes": ["DFT took every step of the relaxation. No distortion of lower symmetry was looked for, except any that an order of spins or orbitals brings, so the crystal may be unstable against one.", "The hull is built from a list of measured and predicted phases of these elements, in the same method. Most of those were relaxed by a learned potential and then loosely by DFT, which in a few left the potential's cell as it was.", "A label such as Cs1 counts that element's sites, in the structure's order.", "The formation energy is relative to bcc Cs, black P (measured enthalpies usually start from red P or else from white P, which lies higher) and O₂ molecules.", "Our list of phases has no other structure of this formula, so none was compared.", "Where the moments lie on non-metals, the gap in r²SCAN+rVV10 can be far narrower than a hybrid functional's.", "r²SCAN+rVV10 can choose the wrong magnetic order, or give one to a crystal that really has none."], "caution": "Some of these results are doubtful; see the notes after them.", "structure": {"cell": {"a": 6.362, "b": 6.441, "c": 8.019, "beta": 110.51}, "sites": [["Cs", "2e", 0.18, 0.25, 0.0238], ["Cs", "2e", 0.3564, 0.25, 0.5875], ["P", "2e", 0.7808, 0.25, 0.2361], ["O", "2e", 0.6065, 0.25, 0.3257], ["O", "2e", 0.672, 0.25, 0.0281], ["O", "4f", 0.0715, 0.5539, 0.7228]], "relaxed_in": "r²SCAN+rVV10", "before_relaxation": {"source": "a calculated one from the Alexandria database", "space_group": "P2_1/m", "cell": {"a": 6.498, "b": 6.486, "c": 8.649, "beta": 103.8}, "sites": [["Cs", "2e", 0.2082, 0.25, 0.0174], ["Cs", "2e", 0.2868, 0.25, 0.539], ["P", "2e", 0.7798, 0.25, 0.2272], ["O", "2e", 0.597, 0.25, 0.3142], ["O", "2e", 0.6909, 0.25, 0.0432], ["O", "4f", 0.0809, 0.554, 0.7283]]}}, "values": {"formation_energy_eV_per_atom": -2.175, "energy_above_hull_meV_per_atom": 120, "cohesive_energy_eV_per_atom": 4.53, "band_gap_eV": 0.15, "gap_is_direct": false, "least_direct_gap_eV": 0.21, "density_g_per_cm3": 3.89, "volume_Å3_per_atom": 21.98, "magnetic_order": "ferromagnetic", "kind_of_order_is_decided_in_this_method": false, "net_moment_μB_per_formula_unit": 1.0, "dimensions_of_bonding": 3, "is_polar": false, "nearest_neighbours_Å": {"P–O": 1.52, "Cs–O": 2.94}, "neighbours": {"Cs1": "9 O at 2.94 to 3.42 Å", "Cs2": "8 O at 3.05 to 3.40 Å", "P": "4 O (1 at 1.52, 2 at 1.54 and 1 at 1.57 Å)", "O1": "1 P at 1.52 Å and 4 Cs (1 at 2.94, 1 at 3.05 and 2 at 3.29 Å)", "O2": "1 P at 1.57 Å and 5 Cs at 3.12 to 3.42 Å", "O3": "1 P at 1.54 Å and 4 Cs at 2.99 to 3.25 Å"}, "shortest_distances_of_other_pairs_Å": {"Cs–P": 3.52, "Cs–Cs": 3.89}, "lowest_mixture_of_other_formulas": [{"formula": "Cs4P2O7", "space_group": "P6_3/mmc", "share_of_atoms": 0.929, "formation_energy_eV_per_atom": -2.466, "structure_is_by_analogy": true}, {"formula": "O2", "space_group": "C2/m", "share_of_atoms": 0.071, "formation_energy_eV_per_atom": -0.068, "structure_is_from": "the Materials Project"}], "energy_above_that_mixture_meV_per_atom": 120}, "notes_on_the_results": {"notes": ["The lowest orders that were compared lie within 1 meV per magnetic atom of each other, so in this method the crystal would order only below about 10 K, if at all, unless other pairs of spins couple more strongly.", "The crystal's relaxation moved far from the starting structure.", "Started from a learned potential's guess instead, DFT relaxes the crystal into another form, which isn't clearly lower.", "The magnetic order is undecided, since the lowest states are too close to rank with confidence.", "The gap depends on the order: in r²SCAN+rVV10 and on the same k-points, another state, with opposed spins and no net moment, has a gap that is 0.06 eV wider.", "The band gap is indirect, from the zone-boundary point k = (0.5, 0, 0) to the zone-boundary point k = (0.5, 0, −0.5). Both edges of the gap belong to the minority spin. The least direct gap within one spin lies at a point near k = (0.43, 0, −0.24). Here k is in the reciprocal axes of the conventional cell."]}, "run_times": {"relaxation_and_ground_state": ["The learned potential PET-MAD, first guess at the structure, which DFT may not use (14 atoms): 21 s on 4 vCPUs (Intel Xeon).", "r²SCAN+rVV10 single point, 4 runs (14 atoms): from 15 s (60 k-points, light settings) to 45 s (30 k-points, spin-polarised) on 4 vCPUs (Intel Xeon), summing to 1.7 min.", "r²SCAN+rVV10 single point, 50 runs: from 6 s (14 atoms, 60 k-points, spin-polarised, light settings) to 58 s (28 atoms, 144 k-points, spin-polarised) on 16 vCPUs, summing to 15 min.", "r²SCAN+rVV10 relaxation, 10 runs (14 atoms): from 8 s (30 k-points, spin-polarised, 2 steps) to 53 s (60 k-points, spin-polarised, 11 steps) on 16 vCPUs, summing to 4.2 min.", "r²SCAN+rVV10 single point, 18 runs (spin-polarised, light settings): from 14 s (14 atoms, 60 k-points) to 55 s (28 atoms, 32 k-points) on 16 vCPUs, summing to 10 min.", "r²SCAN+rVV10 single point with band energies, 2 runs (14 atoms, 144 k-points, spin-polarised): 23 s (bands at 30 k-points) and 28 s (bands at 154 k-points) on 16 vCPUs (Intel Xeon).", "Together these used 8.3 vCPU-hours."]}}